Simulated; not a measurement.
{"formula": "WB", "space_group": "I4_1/amd", "property": "shifts of the vibrations at Γ with pressure", "method": {"name": "harmonic modes at Γ, from force constants by perturbation theory in r²SCAN, in cells with 2% less and more volume, with the shape and atoms relaxed", "program": "The DFT code, with our own scripts for the modes and their slopes", "known_error": "In our only test on a metal, Sb, the slope was nearly twice the measured one, while in 14 insulators without moments, half of 62 measured slopes, all under 10 cm⁻¹ per GPa, were met within 0.4."}, "notes": ["A Grüneisen parameter is −d ln ν/d ln V, and a slope is that times the frequency over the bulk modulus, both at zero pressure and 0 K.", "In our tests, two codes' Grüneisen parameters differed by up to 0.15 for lines above 170 cm⁻¹, and mostly by up to 0.4 for those from 90 to 150, and none under 90 was compared. For a line near 90 cm⁻¹ that pressure softens fast, they were −5.9 and −4.4.", "The k-points can move a metal's low modes far: in our tests a denser mesh raised one by half in one metal, and made a large imaginary one real in another.", "The values leave out spin–orbit coupling."], "caution": "Some of these results are doubtful; see the notes after them.", "structure": {"origin_choice": 2, "cell": {"a": 3.129, "c": 16.891}, "sites": [["W", "8e", 0, 0.25, 0.0719], ["B", "8e", 0, 0.25, 0.2188]], "relaxed_in": "r²SCAN", "starting_structure": "a measured one from the Crystallography Open Database"}, "values": {"highest_mode_slope_cm-1_per_GPa": 3.4, "highest_mode_gruneisen_parameter": 1.88, "least_gruneisen_parameter_of_modes_from_50_cm-1": 1.58, "modes": [{"frequency_cm-1": 127, "symmetry": "Eg", "allowed_in": "Raman", "gruneisen_parameter": 1.8, "slope_cm-1_per_GPa": 0.6, "kinetic_energy_and_motion": "W 99%"}, {"frequency_cm-1": 181, "symmetry": "Eg", "allowed_in": "Raman", "gruneisen_parameter": 2.01, "slope_cm-1_per_GPa": 1.0, "kinetic_energy_and_motion": "W 100%"}, {"frequency_cm-1": 182, "symmetry": "B1g", "allowed_in": "Raman", "gruneisen_parameter": 1.67, "slope_cm-1_per_GPa": 0.8, "kinetic_energy_and_motion": "W 100%"}, {"frequency_cm-1": 218, "symmetry": "A1g", "allowed_in": "Raman", "gruneisen_parameter": 1.98, "slope_cm-1_per_GPa": 1.2, "kinetic_energy_and_motion": "W 99%"}, {"frequency_cm-1": 494, "symmetry": "A2u", "allowed_in": "infrared", "gruneisen_parameter": 1.78, "slope_cm-1_per_GPa": 2.4, "kinetic_energy_and_motion": "B 94%"}, {"frequency_cm-1": 576, "symmetry": "B1g", "allowed_in": "Raman", "gruneisen_parameter": 1.79, "slope_cm-1_per_GPa": 2.9, "kinetic_energy_and_motion": "B 100%; stretches B–B"}, {"frequency_cm-1": 582, "symmetry": "A1g", "allowed_in": "Raman", "gruneisen_parameter": 1.79, "slope_cm-1_per_GPa": 2.9, "kinetic_energy_and_motion": "B 99%; stretches B–B"}, {"frequency_cm-1": 588, "symmetry": "Eg", "allowed_in": "Raman", "gruneisen_parameter": 1.58, "slope_cm-1_per_GPa": 2.6, "kinetic_energy_and_motion": "B 100%"}, {"frequency_cm-1": 601, "symmetry": "Eu", "allowed_in": "infrared", "gruneisen_parameter": 1.66, "slope_cm-1_per_GPa": 2.8, "kinetic_energy_and_motion": "B 95%"}, {"frequency_cm-1": 648, "symmetry": "Eg", "allowed_in": "Raman", "gruneisen_parameter": 1.88, "slope_cm-1_per_GPa": 3.4, "kinetic_energy_and_motion": "B 99%; stretches B–B"}], "other_modes_as_cm-1_and_gruneisen_parameter": [[131, 1.9], [171, 2.46], [492, 1.73], [505, 1.76]], "bulk_modulus_GPa": 361, "percent_change_of_axes_for_1_percent_of_volume": {"a": 0.33, "c": 0.33}}, "measured": ["Measured: bulk modulus 381 GPa (powder, radial X-ray diffraction in a diamond anvil cell to 36 GPa)."], "ground_state": {"method": "r²SCAN", "program": "dft", "energy_above_hull_meV_per_atom": 0, "magnetic_order": "none"}, "notes_on_the_results": {"notes": ["If it's really a metal, free electrons largely hide the infrared lines.", "A separate calculation of its harmonic spectrum, by frozen waves, found no imaginary mode at its own wavevectors."]}, "run_times": {"this_property": ["r²SCAN relaxation in a fixed cell, 5 runs (8 atoms, 1,024 k-points): from 14 s (3 steps) to 26 s (5 steps) on 16 vCPUs, summing to 95 s.", "r²SCAN DFPT Γ-point phonons with their ground state, 3 runs (8 atoms, 1,024 k-points): 6.1 to 8.4 min each on 16 vCPUs (AMD EPYC), summing to 22 min.", "Together these used 6.2 vCPU-hours."]}}